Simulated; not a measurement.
{"subject": "Diffusion of one Au adatom on Al(100)", "series": ["Adatoms on Al(100), in which the adatom changes", "Au adatoms on metals' fcc (100) faces, in which the substrate's metal changes"], "substrate": "The cell has Al₈₀ and one adatom, in 11.28 × 11.28 Å at 90°, and is 23.5 Å high. It was cut from the fcc crystal (a = 3.990 Å in r²SCAN+rVV10), with close-packed rows along x, and its lowest 32 atoms are held. The clean slab was relaxed in each semilocal method, also from one random shake, which found nothing lower by over 0.02 eV. No other reconstruction was tried, whatever the real face does.", "method": {"r²SCAN+rVV10": "Plane-wave PAW in the DFT code, with a cutoff of 450 eV (the middle of a smooth one), 3 × 3 k-points centred on Γ, Gaussian smearing of 0.15 eV extrapolated to zero, and a dipole correction. Sites and saddles were run without spin, unless a test of each found a lower magnetic state. Each site and saddle is converged to 0.03 eV/Å on DFT's own forces, and each saddle's DFT curvature along its path is negative or nearly zero, unless a doubt says otherwise. Forces had an SCF tolerance of 1e-6 eV an atom, which is looser than the default. Each energy had the default, and the program's search for lower electronic states.", "PBEsol": "Converged in the same way at its own lattice constant (+0.6%), with a cutoff of 420 eV. Its points began at r²SCAN+rVV10's, and it had no search of its own for other sites or paths.", "RPBE": "Converged in the same way at its own lattice constant (+1.9%), with a cutoff of 420 eV. Its points began at r²SCAN+rVV10's, and it had no search of its own for other sites or paths.", "search": "The learned potential PET-MAD-S v1.6.0, corrected to this case's 45 r²SCAN+rVV10 points, proposed the structures. From 4 unlike places it found 2 sites and traced 5 paths between sites, and 6 exchanges with one surface atom, of which DFT followed the lowest if it came within about 0.6 eV of the hops. Every energy here is DFT's, but which sites a saddle joins, and the stability of each point in other directions, rest on that corrected potential.", "left_out": "The energies have no zero-point or thermal part, and no spin–orbit coupling. The cell is neutral, and the surface has no defects but those named."}, "known_errors": ["Against 87 measured barriers on flat faces, mostly of metals, r²SCAN+rVV10's median error is 26% (0.08 eV), more often too high than too low, which misses our mark of 20%. Between cases that share an adatom or a substrate and differ by over 0.1 eV, it has the right order in 169 of 186 pairs, with a mean error of 47% of the mean difference. The measurements have errors too, and those of different laboratories sometimes differ severalfold. On the 67 that all three have, the median errors are 25% in r²SCAN+rVV10, 26% in PBEsol and 19% in RPBE.", "Against 26 measured adsorption energies of metal atoms, nearly all on metals, r²SCAN+rVV10's median error is 26% (0.53 eV; always guessing the measured median gives 15%), and it binds too strongly in 21. That misses our mark of 10%.", "A harder search from other starts, begun on another potential, was made for 24 random cases of this sort. It changed none of 31 barriers by over 0.03 eV, and 2 more had a value in only one of the searches. Rearranged structures are only met by chance, and it met one over 0.1 eV below the usual search's lowest in 1 of those cases. In one its lowest site was 1.6 eV (20%) higher.", "In 15 random cases on flat metals, two more layers with a finer k-mesh and more vacuum changed barriers by a mean of 0.01 eV (2% of their mean size) and at most 0.03 eV, and adsorption energies by a mean of 0.04 eV (1% or less of their mean size) and at most 0.14 eV. In 1 case the larger cell gave no barrier. In one more the two cells' lowest sites were unlike structures, 2.8 eV apart.", "In 11 random cases on flat metals, a wider cell changed barriers by a mean of 0.01 eV (3% of their mean size) and at most 0.07 eV, and adsorption energies by a mean of 0.04 eV (1% of their mean size) and at most 0.11 eV. In one more the two cells' lowest sites were unlike structures, 1.1 eV apart."], "meanings": "An adsorption energy is from the clean slab and the free atom, and is negative where the atom binds. A barrier for hopping is the highest saddle on the lowest route that was found from the adatom's lowest site to a copy of it, less that site's energy. A structure counts as rearranged, and not as a site, if an atom of the slab has left its place, or if the adatom lies over 2 Å below where it would touch the slab from above (by covalent radii). In an exchange the adatom takes a surface atom's place, and that atom becomes the adatom. Its barrier also counts from the lowest site.", "energies_eV": {"barrier for exchange with a surface atom": {"r²SCAN+rVV10": 0.376, "PBEsol": 0.376, "RPBE": 0.42}, "adsorption energy": {"r²SCAN+rVV10": -4.311, "PBEsol": -4.491, "RPBE": -3.371}}, "not_found": ["r²SCAN+rVV10 has no barrier for hopping in the easiest direction, as it didn't converge on a saddle at the top of the path."], "agreement_between_methods": ["The adsorption energy spans 1.120 eV among these 3 methods, or 28% of their mean size.", "They agree on the sign of each energy that more than one of them gives."], "rates_per_second": {"about": "At 25, 100, 250 and 400 °C, for crossing one copy of that saddle from the site that its barrier counts from, by transition-state theory with no tunnelling or recrossing. The prefactors haven't been checked against measurements, and an error of 0.1 eV in a barrier changes a rate 49-fold at 25 °C and 5.6-fold at 400 °C.", "exchange with a surface atom": {"prefactor": "6.2e12, 7.8e12, 1.1e13, 1.4e13 (assumed to be kT/h, so these rates may be tenfold off or more)", "r²SCAN+rVV10": "2.7e6, 6.5e7, 2.6e9, 2.1e10", "PBEsol": "2.7e6, 6.5e7, 2.6e9, 2.1e10", "RPBE": "4.9e5, 1.7e7, 9.8e8, 1.0e10", "fastest_over_slowest": "5.5, 3.9, 2.7, 2.1"}}, "routes_in_r²SCAN+rVV10": {"barrier for exchange with a surface atom": "On the corrected potential the Al atom that is pushed out ends 3.8 Å from where the adatom was."}, "sites_and_saddles_in_r²SCAN+rVV10": {"lowest site": {"place": "a fourfold hollow", "nearest_neighbours_A": "4 Al at 2.47, 1 Al at 2.67", "height_over_the_clean_slab's_outermost_atom_A": 0.7, "most_displaced_atom_of_the_slab": "Al, by 0.45 Å", "adatom's_Hirshfeld_moment_muB": 0.0, "change_in_the_work_function_eV": 0.04, "atoms_around_the_adatom_A": "Au 0.00 0.00 0.00; Al 1.70 1.70 -0.53; Al 1.70 -1.70 -0.53; Al -1.70 1.70 -0.53; Al -1.70 -1.70 -0.53; Al 0.00 0.00 -2.67; Al 2.84 0.00 -2.72; Al 0.00 2.84 -2.72; Al 0.00 -2.85 -2.72; Al -2.85 0.00 -2.72"}, "saddle of the exchange": {"energy_over_the_lowest_site_eV": 0.376, "nearest_neighbours_A": "1 Al at 2.50, 2 Al at 2.52, 1 Al at 2.53, 2 Al at 2.86", "height_over_the_clean_slab's_outermost_atom_A": -0.07, "most_displaced_atom_of_the_slab": "Al, by 1.83 Å, with its neighbours 1 Au at 2.50, 2 Al at 2.57, 1 Al at 2.73 Å", "adatom's_Hirshfeld_moment_muB": 0.0, "change_in_the_work_function_eV": -0.1, "adatom's_rough_share_of_the_motion_along_the_path": 0.53, "atoms_around_the_adatom_A": "Au 0.00 0.00 0.00; Al -1.58 -1.58 1.12; Al -0.67 2.43 0.15; Al 2.43 -0.67 0.15; Al 0.95 0.95 -2.15; Al -1.94 0.90 -1.90; Al 0.90 -1.94 -1.90; Al 2.23 2.23 0.03; Al -1.93 -1.93 -1.88; Al -3.61 -0.38 0.11; Al -0.38 -3.61 0.11; Al -0.53 -0.53 -3.98; Al 2.38 -3.44 0.08; Al -3.44 2.38 0.08"}, "end of the exchange": {"nearest_neighbours_A": "1 Al at 2.55, 1 Al at 2.62, 2 Al at 2.66, 2 Al at 2.71, 1 Al at 2.74", "height_over_the_clean_slab's_outermost_atom_A": -0.3, "most_displaced_atom_of_the_slab": "Al, by 2.21 Å, with its neighbours 1 Au at 2.55, 2 Al at 2.59, 1 Al at 2.65 Å", "place": "in the place of the atom that it pushed out", "adatom's_Hirshfeld_moment_muB": 0.0, "change_in_the_work_function_eV": -0.11, "atoms_around_the_adatom_A": "Au 0.00 0.00 0.00; Al -1.41 -1.41 1.59; Al 1.33 1.33 -1.83; Al 2.64 -0.11 0.31; Al -0.11 2.64 0.31; Al 1.31 -1.59 -1.76; Al -1.59 1.31 -1.76; Al -1.57 -1.57 -1.61; Al 0.02 -3.19 0.36; Al -3.19 0.02 0.36; Al -0.14 -0.14 -3.76; Al 2.73 2.73 0.30; Al 2.75 -2.95 0.30; Al -2.95 2.75 0.31"}, "other site 1": {"energy_over_the_lowest_site_eV": 0.021, "place": "a fourfold hollow", "nearest_neighbours_A": "4 Al at 2.48", "height_over_the_clean_slab's_outermost_atom_A": 1.05, "most_displaced_atom_of_the_slab": "Al, by 0.30 Å", "adatom's_Hirshfeld_moment_muB": 0.0, "change_in_the_work_function_eV": 0.05, "atoms_around_the_adatom_A": "Au 0.00 0.00 0.00; Al 1.62 1.61 -0.97; Al -1.62 1.62 -0.96; Al -1.61 -1.62 -0.97; Al 1.61 -1.62 -0.97; Al 0.00 0.00 -3.00; Al -2.83 0.00 -3.07; Al 0.00 2.83 -3.07; Al 0.00 -2.83 -3.07; Al 2.83 0.00 -3.07"}}, "clean_surface": {"work_function_eV": {"r²SCAN+rVV10": 4.42, "PBEsol": 4.35, "RPBE": 4.24}}, "free_atom": {"moment_muB": {"r²SCAN+rVV10": 1.0, "PBEsol": 1.0, "RPBE": 1.0}}, "run_times": ["r²SCAN+rVV10 relaxation of a bulk metal in the DFT code (1 atoms): 7 s on 8 vCPUs (AMD EPYC).", "r²SCAN+rVV10 relaxation of a clean slab (80 atoms): 103 s on 16 vCPUs (AMD EPYC).", "search for sites and paths on the learned potential PET-MAD-S v1.6.0 (81 atoms): 183 s on 8 vCPUs (AMD EPYC).", "r²SCAN+rVV10 single points that steer the search in the DFT code, 2 runs (81 atoms): 52 to 70 s each on 16 vCPUs (AMD EPYC, AMD EPYC 9755).", "search for sites and paths on the learned potential PET-MAD-S v1.6.0, corrected to the DFT points so far, 9 runs (81 atoms): 307 to 616 s each on 8 vCPUs (AMD EPYC, Intel Xeon).", "r²SCAN+rVV10 points that settle a minimum, and its search for lower states, in the DFT code, 3 runs (81 atoms): 204 to 561 s each on 16 vCPUs (AMD EPYC, Intel Xeon).", "r²SCAN+rVV10 points that settle a saddle, and its search for lower states, in the DFT code, 2 runs (81 atoms): 173 to 526 s each on 16 vCPUs (AMD EPYC, Intel Xeon).", "r²SCAN+rVV10 single point of a clean slab, with the search for lower states, in the DFT code (80 atoms): 111 s on 16 vCPUs (AMD EPYC).", "r²SCAN+rVV10 states of a free atom in the DFT code (1 atoms): 21 s on 8 vCPUs (AMD EPYC).", "r²SCAN+rVV10 single points for the adatom's vibrations in the DFT code, 2 runs (81 atoms): 105 to 120 s each on 16 vCPUs (Intel Xeon, Intel Xeon 6975P-C).", "PBEsol relaxation of a bulk metal in the DFT code (1 atoms): 5 s on 8 vCPUs (AMD EPYC).", "PBEsol relaxation of a clean slab, 2 runs (80 atoms): 9 to 56 s each on 16 vCPUs (AMD EPYC).", "PBEsol single point of a clean slab, with the search for lower states, in the DFT code (80 atoms): 77 s on 16 vCPUs (AMD EPYC).", "PBEsol states of a free atom in the DFT code (1 atoms): 10 s on 8 vCPUs (AMD EPYC).", "PBEsol points that settle a saddle, and its search for lower states, in the DFT code, 2 runs (81 atoms): 255 to 312 s each on 16 vCPUs (Intel Xeon).", "PBEsol points that settle a minimum, and its search for lower states, in the DFT code, 2 runs (81 atoms): 211 to 393 s each on 16 vCPUs (Intel Xeon).", "RPBE relaxation of a bulk metal in the DFT code (1 atoms): 6 s on 8 vCPUs (AMD EPYC).", "RPBE relaxation of a clean slab, 2 runs (80 atoms): 12 to 65 s each on 16 vCPUs (AMD EPYC).", "RPBE single point of a clean slab, with the search for lower states, in the DFT code (80 atoms): 87 s on 16 vCPUs (AMD EPYC).", "RPBE states of a free atom in the DFT code (1 atoms): 9 s on 8 vCPUs (AMD EPYC).", "RPBE points that settle a saddle, and its search for lower states, in the DFT code, 2 runs (81 atoms): 96 to 103 s each on 16 vCPUs (AMD EPYC, Intel Xeon).", "RPBE points that settle a minimum, and its search for lower states, in the DFT code, 2 runs (81 atoms): 110 to 169 s each on 16 vCPUs (Intel Xeon).", "r²SCAN+rVV10 single points that steer the search in the DFT code, 2 runs (81 atoms): 8 to 15 s each on one H100.", "r²SCAN+rVV10 points that settle a saddle, and its search for lower states, in the DFT code, 3 runs (81 atoms): 40 to 90 s each on one H100.", "r²SCAN+rVV10 points that settle a minimum, and its search for lower states, in the DFT code (81 atoms): 27 s on one H100."]}